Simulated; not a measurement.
{"formula": "Na2MgNpSe4", "space_group": "P2/m", "property": "Bader charges", "method": {"name": "r²SCAN, with Bader's analysis of the density", "program": "our DFT code", "known_error": "In our tests on over 100 crystals, our DFT code's and VASP's mean charges of an element differed by 0.01 e in the median, and by about 0.3 e at most, in perchlorates, where our DFT code's match a calculation with all the electrons."}, "notes": ["Sites are numbered by element in the order of the structure's list, and are given only where an element's atoms differ by 0.05 e or more.", "A Bader charge is not an oxidation state: in a salt it's usually smaller, and in an alloy it also counts how the atoms share the space.", "Our own script averages the atoms' charges, and gives any maximum of the density on a bond between two like atoms of a non-metal or metalloid to those atoms.", "The values leave out spin–orbit coupling.", "The remaining notes are on the crystal's structure and ground state.", "A partly filled 5f shell has several states in r²SCAN, and a calculation can end in one that is up to 0.1 eV per atom above the lowest, with another gap and another ranking of the magnetic orders.", "The ground state's moments on neptunium are the spins alone, without the orbital moments that spin–orbit coupling brings. The real moments on neptunium, and their order, may be quite different, or they may vanish.", "r²SCAN puts the filled 5f levels of neptunium too high and the empty ones too low, so the real gap may be much wider than r²SCAN's.", "r²SCAN can choose the wrong magnetic order, or give one to a crystal that really has none."], "structure": {"cell": {"a": 6.945, "b": 4.109, "c": 7.29, "beta": 108.64}, "sites": [["Na", "1a", 0, 0, 0], ["Na", "1e", 0.5, 0.5, 0], ["Mg", "1f", 0, 0.5, 0.5], ["Np", "1g", 0.5, 0, 0.5], ["Se", "2m", 0.2374, 0, 0.7204], ["Se", "2n", 0.2531, 0.5, 0.2693]], "relaxed_in": "r²SCAN", "starting_structure": "a calculated one from the Alexandria database"}, "values": {"mean_charges_e": {"Na": 0.86, "Mg": 1.69, "Np": 1.92, "Se": -1.33}, "charges_of_unlike_sites_e": {"Se1": -1.38, "Se2": -1.29}, "mean_basin_volumes_Å3": {"Na": 9.6, "Mg": 6.4, "Np": 20.1, "Se": 37.8}}, "ground_state": {"method": "r²SCAN", "program": "our DFT code", "energy_above_hull_meV_per_atom": 15, "magnetic_order": "antiferromagnetic"}, "run_times": {"this_property": ["Our DFT code, r²SCAN single point with Bader charges (16 atoms, 100 k-points, spin-polarised): 2.2 min on 16 vCPUs (Intel Xeon)."]}}